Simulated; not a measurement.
{"formula": "TiIr5Ga4", "space_group": "P4/mmm", "property": "plasma frequency and Fermi velocity", "method": {"name": "r²SCAN", "program": "The DFT code and BoltzTraP2 26.3.1", "known_error": "In our tests on 28 metals, its plasma frequencies missed the measured ones by 13% in the median and were mostly too high, most of all in the magnets Fe and FeSn, at 1.7 and 2.6 times the measured."}, "notes": ["BoltzTraP2 interpolated the bands from 9030 irreducible k-points. The sums over the Fermi surface are at 300 K, without spin–orbit coupling. The plasma frequency is Drude's, unscreened. All electrons are taken to have one mean free path λ, which isn't calculated. Correlations that make electrons heavier are left out.", "These are the figures of the magnetic order that is given, and can change much with that order."], "caution": "The crystal's structure or ground state is in some doubt; see the notes after the results.", "structure": {"cell": {"a": 3.089, "c": 14.797}, "sites": [["Ti", "1a", 0, 0, 0], ["Ir", "1d", 0.5, 0.5, 0.5], ["Ir", "2h", 0.5, 0.5, 0.1002], ["Ir", "2h", 0.5, 0.5, 0.3002], ["Ga", "2g", 0, 0, 0.202], ["Ga", "2g", 0, 0, 0.4002]], "relaxed_in": "r²SCAN", "starting_structure": "a calculated one from the Alexandria database"}, "values": {"plasma_frequency_eV": 2.85, "rms_fermi_velocity_1e5_m_per_s": 3.19, "resistivity_times_mean_free_path_1e-16_ohm_m2": 21.4, "lowest_plasma_frequency_eV": 1.13, "highest_plasma_frequency_eV": 3.4, "resistivity_times_mean_free_path_along_best_axis_1e-16_ohm_m2": 15.0, "resistivity_times_mean_free_path_along_worst_axis_1e-16_ohm_m2": 151}, "ground_state": {"method": "r²SCAN", "program": "dft", "energy_above_hull_meV_per_atom": 94, "magnetic_order": "antiferromagnetic", "kind_of_order_is_decided_in_this_method": false}, "notes_on_the_results": {"notes": ["The plasma frequency is 3.40 eV in the ab plane and 1.13 along c, with a root mean square of 2.85. On their own k-mesh, these sums have 0.43 states per eV and atom at the Fermi level.", "The resistivity times λ is 15.0 × 10⁻¹⁶ Ω m² in the ab plane and 151 along c, with a harmonic mean of 21.4.", "The remaining notes are on the crystal's structure and ground state.", "The magnetic order is undecided, since the lowest states are too close to rank with confidence. DFT often gives a metal weak moments that the real one lacks, so this one's may not be real.", "Spin–orbit coupling takes the ground state's largest spin moment from 0.18 to 0.09 μB."]}, "run_times": {"this_property": ["r²SCAN single point with band energies, 55 runs (20 atoms, 338 k-points, spin-polarised): from 31 s (bands at 42 k-points) to 3.2 min (bands at 323 k-points) on 16 vCPUs (Intel Xeon), summing to 1.7 h.", "BoltzTraP2, band interpolation and Boltzmann transport, 5 runs (20 atoms, 46 bands): from 6 s (42 irreducible k-points) to 27 s (1,334 irreducible k-points) on 4 vCPUs, summing to 67 s.", "BoltzTraP2, band interpolation and Boltzmann transport, 2 runs (20 atoms, 46 bands): 1.8 min (3,322 irreducible k-points) and 7.5 min (9,030 irreducible k-points) on 32 vCPUs (Intel Xeon).", "Together these used 32 vCPU-hours."]}}